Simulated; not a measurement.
{"formula": "La3Mg4Pt4", "space_group": "Immm", "property": "plasma frequency and Fermi velocity", "method": {"name": "r²SCAN", "program": "The DFT code and BoltzTraP2 26.3.1", "known_error": "In our tests on 28 metals, its plasma frequencies missed the measured ones by 13% in the median and were mostly too high, most of all in the magnets Fe and FeSn, at 1.7 and 2.6 times the measured."}, "notes": ["BoltzTraP2 interpolated the bands from 1151 irreducible k-points. The sums over the Fermi surface are at 300 K, without spin–orbit coupling. The plasma frequency is Drude's, unscreened. All electrons are taken to have one mean free path λ, which isn't calculated. Correlations that make electrons heavier are left out."], "values": {"plasma_frequency_eV": 3.07, "rms_fermi_velocity_1e5_m_per_s": 3.89, "resistivity_times_mean_free_path_1e-16_ohm_m2": 21.7, "lowest_plasma_frequency_eV": 2.6, "highest_plasma_frequency_eV": 3.59, "resistivity_times_mean_free_path_along_best_axis_1e-16_ohm_m2": 17.1, "resistivity_times_mean_free_path_along_worst_axis_1e-16_ohm_m2": 26.3}, "structure": {"cell": {"a": 4.05, "b": 8.125, "c": 15.047}, "sites": [["La", "2a", 0, 0, 0], ["La", "4j", 0.5, 0, 0.385], ["Mg", "8l", 0, 0.3099, 0.323], ["Pt", "4h", 0, 0.2157, 0.5], ["Pt", "4i", 0, 0, 0.2341]], "relaxed_in": "r²SCAN", "starting_structure": "a calculated one from the Alexandria database"}, "ground_state": {"method": "r²SCAN", "program": "dft", "energy_above_hull_meV_per_atom": 5, "magnetic_order": "none"}, "notes_on_the_results": {"notes": ["The plasma frequency is 3.59 eV along a, 2.95 along b and 2.60 along c, with a root mean square of 3.07. On their own k-mesh, these sums have 0.54 states per eV and atom at the Fermi level.", "The resistivity times λ is 17.1 × 10⁻¹⁶ Ω m² along a, 24.0 along b and 26.3 along c, with a harmonic mean of 21.7."]}, "run_times": {"this_property": ["r²SCAN single point with band energies, 7 runs (11 atoms, 192 k-points): from 7 s (bands at 60 k-points) to 43 s (bands at 1,151 k-points) on 16 vCPUs (AMD EPYC), summing to 2.8 min.", "BoltzTraP2, band interpolation and Boltzmann transport, 4 runs (11 atoms): from 2 s (7 bands, 60 irreducible k-points) to 6 s (8 bands, 1,151 irreducible k-points) on 4 vCPUs (AMD EPYC), summing to 13 s.", "Together these used 46 vCPU-minutes."]}}